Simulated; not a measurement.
{"formula": "Mg5Pd2In5", "space_group": "C2/m", "property": "optical response and colour of a metal", "method": {"name": "r²SCAN", "program": "dft", "known_error": "In our tests on 21 metals, its reflectance near 633 nm missed the measured one by 4 percentage points in the median, but by 19 to 28 in copper, TiN and AuAl₂, and in an earlier test by 38 in VN."}, "notes": ["The spectrum is that of independent particles, without local fields or spin–orbit coupling. The free electrons' damping isn't calculated, but taken as 0.1 eV. The transitions between bands are smeared by 0.1 eV, and their lifetimes, which would smooth peaks and dips, are left out.", "A reflectance is a flat surface's at normal incidence, and the colour is that of its mirror reflection in daylight. They and ε are means over polarisations. The film is free-standing and has that mean ε, and the sunlight is AM1.5G. The sphere is far smaller than the wavelength, and a value for a range is a mean over photon energy.", "The lowest plasmon is taken as the first energy at which ε₁ rises through zero with an ε₂ under 2, or under 5 if that zero is sharp. The strongest peak of energy loss can lie far higher. Over 8 eV ε₁ often grazes zero, so the plasmon can be many eV wide, and another zero could have counted. Its energy hasn't been tested against measurement."], "values": {"unscreened_plasma_energy_of_free_electrons_eV": 5.97, "least_unscreened_plasma_energy_over_polarisations_eV": 4.66, "polarisation_of_plasmon_and_onset": "in the direction in which the crystal conducts best", "lowest_plasmon_eV": 11.79, "interband_onset_eV": null, "reflectance_percent": {"450 nm": 73, "550 nm": 76, "633 nm": 77, "650 nm": 77}, "permittivity_at_633_nm": {"ε1": -22, "ε2": 20}, "interband_ε2": {"0.5 eV": 106, "0.75 eV": 63, "1 eV": 51, "1.25 eV": 38, "1.5 eV": 30, "2 eV": 18, "3 eV": 7.9, "5 eV": 3.0}, "plasmonic_quality_−ε1/ε2_at_633_nm": 1.1, "colour_CIELAB": {"L*": 90, "a*": 0, "b*": 2, "C*": 2}, "sunlight_absorbed_by_an_opaque_piece_percent": 22, "daylight_through_a_10_nm_film_percent": 21, "width_of_hyperbolic_range_eV": 0.0, "absorption_of_a_small_sphere_in_water_um2_per_um3": {"400 to 700 nm": 12, "700 to 1350 nm": 2.6}, "mean_interband_ε2_from_800_to_2500_nm": 53}, "structure": {"cell": {"a": 14.16, "b": 4.36, "c": 10.514, "beta": 126.74}, "sites": [["Mg", "2a", 0, 0, 0], ["Mg", "4i", 0.1457, 0, 0.8743], ["Mg", "4i", 0.1628, 0, 0.5024], ["Pd", "4i", 0.3667, 0, 0.9519], ["In", "2d", 0, 0.5, 0.5], ["In", "4i", 0.2539, 0, 0.2376], ["In", "4i", 0.4343, 0, 0.7432]], "relaxed_in": "r²SCAN", "starting_structure": "a calculated one from the Alexandria database"}, "ground_state": {"method": "r²SCAN", "program": "dft", "energy_above_hull_meV_per_atom": 58, "magnetic_order": "none"}, "notes_on_the_results": {"notes": ["The free electrons' plasma energy is 5.97 eV (6.6 along b, 6.4 at 16° from c and 4.7 at 21° from a). The plasmon is given for light polarised in the direction in which the crystal conducts best. With the transitions between bands, the lowest plasmon lies at 11.79 eV, where that polarisation's ε₁ rises through zero and ε₂, with the free electrons' part, is 0.57.", "For light polarised in the direction in which the crystal conducts best, the ε₂ of the transitions between bands is already over 1 at 0.3 eV, the lowest energy that is looked at, so no onset is given. A clear window, in which it stays under 1 just above the plasmon, is looked for only where the plasmon lies under 5 eV.", "At 633 nm, by axis, ε is −27 + 17i at 8° from c, −25 + 28i nearly perpendicular to the bc plane and −13 + 15i along b. Depending on the polarisation, the reflectance runs from 70 to 83%, a contrast of 13 points.", "The absorption of a small sphere of it in water has no strong, clear peak between 0.5 and 5 eV, but rises to 170 μm² per μm³ by 5 eV. The sphere's plasmon needs ε₁ near −3.5 and a small ε₂."]}, "run_times": {"this_property": ["r²SCAN single point with independent-particle optics (12 atoms, 240 k-points, 162 bands, k·p interpolation between the k-points): 65 s on 16 vCPUs (AMD EPYC)."]}}